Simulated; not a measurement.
{"formula": "Hg2SnS", "space_group": "P2_1/m", "property": "Bader charges", "method": {"name": "r²SCAN+rVV10, with Bader's analysis of the density", "program": "our DFT code", "known_error": "In our tests on over 100 crystals, our DFT code's and VASP's mean charges of an element differed by 0.01 e in the median, and by about 0.3 e at most, in perchlorates, where our DFT code's match a calculation with all the electrons."}, "notes": ["A Bader charge is not an oxidation state: in a salt it's usually smaller, and in an alloy it also counts how the atoms share the space.", "Our own script averages the atoms' charges, and gives any maximum of the density on a bond between two like atoms of a non-metal or metalloid to those atoms.", "Electrons between the atoms, as in an electride, count as an atom's unless the density has a maximum there.", "The values leave out spin–orbit coupling."], "caution": "The crystal's structure or ground state is in some doubt; see the notes after the results.", "structure": {"cell": {"a": 4.249, "b": 4.044, "c": 12.113, "beta": 101.66}, "sites": [["Hg", "2e", -0.015, 0.25, 0.1025], ["Hg", "2e", 0.4878, 0.25, 0.8529], ["Sn", "2e", 0.8891, 0.25, 0.624], ["S", "2e", 0.704, 0.25, 0.405]], "relaxed_in": "r²SCAN+rVV10", "starting_structure": "a calculated one from the Alexandria database"}, "values": {"mean_charges_e": {"Hg": 0.0, "Sn": 1.02, "S": -1.02}, "mean_basin_volumes_Å3": {"Hg": 26.4, "Sn": 22.7, "S": 26.5}}, "ground_state": {"method": "r²SCAN+rVV10", "program": "our DFT code", "energy_above_hull_meV_per_atom": 46, "magnetic_order": "none"}, "notes_on_the_results": {"notes": ["The remaining notes are on the crystal's structure and ground state.", "The crystal's relaxation moved far from the starting structure."]}, "run_times": {"this_property": ["Our DFT code, r²SCAN+rVV10 single point with Bader charges (8 atoms, 486 k-points): 17 s on 16 vCPUs (Intel Xeon)."]}}